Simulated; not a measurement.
{"formula": "Fe(SO4)(OH)", "space_group": "C2/c", "property": "magnetic ground state among collinear orders", "method": {"name": "r²SCAN+U (U = 2.5 eV on Fe)", "program": "dft", "known_error": "On oxides and halides with a U in our tests, it told rightly whether a magnet has a net moment or is an antiferromagnet in 158 of 184, missed measured ordered moments by 0.3 μB on average, and gave an order to 10 of 11 that really have none. Its competing phases and elements may have used one too. Put on one zero, their energies agreed within 0.13 meV per atom in nine of ten, but about one magnetic run in fifty ended in another state."}, "notes": ["The moments are spins alone, and a site's is that within a sphere whose radius is about 0.4 of its atom's shortest bond.", "A label such as O2 counts that element's sites, in the structure's order.", "In our tests on oxides, the gap in r²SCAN with a U missed measured ones by 0.5 eV on average, and was about as often too wide as too narrow."], "caution": "Some of these results are doubtful; see the notes after them.", "structure": {"cell": {"a": 7.431, "b": 7.178, "c": 7.372, "beta": 119.78}, "sites": [["Fe", "4a", 0, 0, 0], ["H", "4e", 0, 0.2289, 0.25], ["S", "4e", 0, 0.6166, 0.25], ["O", "4e", 0, 0.0938, 0.25], ["O", "8f", 0.0026, 0.2657, 0.9159], ["O", "8f", 0.1818, 0.4929, 0.3398]], "relaxed_in": "r²SCAN+U (U = 2.5 eV on Fe)", "starting_structure": "a calculated one from the Open Quantum Materials Database"}, "values": {"magnetic_order": "antiferromagnetic", "kind_of_order_is_decided_in_this_method": true, "net_moment_μB_per_formula_unit": 0.0, "site_moments_μB": {"Fe": [4.03, -4.03], "O2": [0.06, -0.06], "O3": [0.04, -0.04]}, "list_of_orders": [{"order": "the ground state's order (spins opposed in all of the Fe–Fe pairs at 3.69 Å, all at 6.45 Å and none at 7.18 Å)", "energy_meV_per_magnetic_atom": -77}, {"order": "spins opposed in all of the Fe–Fe pairs at 3.69 Å, all at 6.45 Å and all at 7.18 Å", "energy_meV_per_magnetic_atom": -76}, {"order": "spins opposed in all of the Fe–Fe pairs at 3.69 Å, none at 6.45 Å and none at 7.18 Å", "energy_meV_per_magnetic_atom": -67}, {"order": "spins opposed in all of the Fe–Fe pairs at 3.69 Å, none at 6.45 Å and all at 7.18 Å", "energy_meV_per_magnetic_atom": -67}, {"order": "parallel spins", "energy_meV_per_magnetic_atom": 0}]}, "ground_state": {"method": "r²SCAN+U", "program": "dft", "energy_above_hull_meV_per_atom": 0}, "notes_on_the_results": {"notes": ["By their coarse meshes of k-points, the list's energies can be several meV off.", "Spins are opposed in all of the Fe–Fe pairs at 3.69 Å and in half at 5.16 Å. The spins form alternating (1 0 −1) layers, 3.2 Å apart.", "This is the lowest state found from 12 collinear starts. The list's distances and energies, per Fe, are from rougher runs with fewer k-points, on the structure relaxed from parallel spins. With the two compared states relaxed and with the full k-points, this state lies 79 meV per Fe below parallel spins. The list leaves out further states, from −43 up."]}}